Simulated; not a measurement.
{"formula": "C7H5NO4", "space_group": "P-1", "property": "refractive index and optical absorption", "method": {"name": "r²SCAN+rVV10 by independent particles, moved to HSE06's gap, without excitons, local fields, phonons or spin–orbit coupling", "program": "dft", "known_error": "In our tests on three crystals of molecules or rare-gas atoms the refractive index was 6 to 9% too high, partly because their relaxed cells are denser than the measured ones."}, "notes": ["Local fields, which are strong in a molecule or a molecular ion, would lower the index most along its bonds, and can halve the birefringence, though they hardly changed a carbonate's.", "The onsets rest on HSE06's gap, which is too narrow in such crystals, and leave out excitons, which lower a real edge and so take back much of that error, or reverse it. In our two tests, that gap lay 0.3 and 0.4 eV above the measured edge of absorption.", "Coordinates of k are in the reciprocal axes of the conventional cell.", "The remaining notes are on the crystal's structure and ground state.", "In a crystal of molecules, the gap in r²SCAN+rVV10 was typically 35 to 45% narrower than by G₀W₀ in our tests."], "structure": {"cell": {"a": 4.918, "b": 7.378, "c": 10.195, "alpha": 68.28, "beta": 78.6, "gamma": 70.69}, "sites": [["C", "2i", 0.0093, 0.0688, 0.3113], ["C", "2i", 0.021, 0.3467, 0.8828], ["C", "2i", 0.0287, 0.2126, 0.8037], ["C", "2i", 0.1689, 0.7341, 0.2952], ["C", "2i", 0.1952, 0.8724, 0.3502], ["C", "2i", 0.198, 0.8764, 0.7818], ["C", "2i", 0.2132, 0.015, 0.8405], ["H", "2i", 0.0261, 0.1784, 0.3541], ["H", "2i", 0.2261, 0.3853, 0.0066], ["H", "2i", 0.3459, 0.7245, 0.8108], ["H", "2i", 0.3535, 0.824, 0.4256], ["H", "2i", 0.3647, 0.9697, 0.9185], ["O", "2i", 0.1958, 0.514, 0.1062], ["O", "2i", 0.2265, 0.3893, 0.4016], ["O", "2i", 0.2554, 0.297, 0.9462], ["O", "2i", 0.3952, 0.5027, 0.6423], ["N", "2i", 0.3466, 0.524, 0.3537]], "relaxed_in": "r²SCAN+rVV10", "starting_structure": "a measured one from the Crystallography Open Database"}, "values": {"refractive_index_at_long_wavelengths": 1.81, "electronic_permittivity": 3.29, "refractive_index_at_589_nm": 1.87, "refractive_index_at_589_nm_by_polarisation": {"at 44° from c": 1.59, "at 28° from a": 1.98, "at 17° from b": 2.02}, "birefringence_at_long_wavelengths": 0.377, "birefringence_at_589_nm": 0.433, "abbe_number": 18, "onset_of_direct_absorption_at_1_per_μm_eV": 4.03, "onset_above_band_gap_eV": 0.22, "onset_of_direct_absorption_at_10_per_μm_eV": 4.05, "direct_absorption_at_589_nm_per_μm": 0, "efficiency_of_an_ideal_solar_cell_0.5_μm_thick_by_direct_absorption_percent": 0.0}, "ground_state": {"method": "r²SCAN+rVV10", "program": "dft", "energy_above_hull_meV_per_atom": 396, "magnetic_order": "none"}, "notes_on_the_results": {"notes": ["Every transition is moved up by 0.87 eV, which makes the least direct gap 4.03 eV, as in HSE06. The band gap in HSE06 is 3.81 eV, and without phonons nothing is absorbed between the two.", "The transition across r²SCAN+rVV10's least direct gap, at a point near k = (0.53, 0.37, 0.1), is weak: its Kane energy 2|p|²/m is 0.47 eV, as a mean over polarisations. The first transition at that point whose mean Kane energy is 1 eV or more lies 1.16 eV higher. But absorption is strong just above that gap, so the transition across the least direct gap doesn't describe the edge.", "The polarisations' onsets lie close together: their spread, from where one reaches 1 per μm to where all do, is 0.04 eV.", "Up to 11 eV, the mean ε₂, smoothed by 0.1 eV, has peaks of 3.1 at 4.2 eV, 5.5 at 5.6 eV and 1.2 at 9.4 eV."]}, "run_times": {"this_property": ["HSE06 single point with band energies (34 atoms, 30 k-points, bands at 9 k-points): 16 s on 16 vCPUs (AMD EPYC).", "r²SCAN+rVV10 single point with independent-particle optics (34 atoms, 60 k-points, 30-point k-mesh for the optics, 143 bands, k·p interpolation between the k-points): 18 s on 16 vCPUs (AMD EPYC).", "r²SCAN+rVV10 single point with independent-particle optics (34 atoms, 60 k-points, 1 k-point for the optics, 48 empty bands): 22 s on 16 vCPUs (AMD EPYC).", "Together these used 15 vCPU-minutes."]}}